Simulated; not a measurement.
{"formula": "Sc2GeO5", "space_group": "C2/c", "property": "large polarons", "method": {"name": "r²SCAN, by Fröhlich's model and Feynman's solution of it, from the band masses, the Born charges and the vibrations at Γ", "program": "dft", "known_error": "In our tests on six simple semiconductors and halides, the electrons' coupling lay within 20% of the value that follows from measurements in five (listed by Devreese, arXiv:cond-mat/0004497) and was half of it in CuCl (whose measured phonon we took from memory), and holes, edges of d or f bands and compounds of Pb, Bi or Po weren't tested."}, "notes": ["Masses are in electron masses, at the polar phonons' energy from each band edge, and α is the Fröhlich coupling. The model leaves out short-range forces, which can trap a carrier whatever its α.", "Here k is in the reciprocal vectors of the cell that is given.", "The remaining notes are on the crystal's structure and ground state.", "The gap in r²SCAN is typically 20 to 30% too narrow, by our tests."], "caution": "The crystal's structure or ground state is in some doubt; see the notes after the results.", "structure": {"cell": {"a": 10.918, "b": 10.491, "c": 10.654, "beta": 93.48}, "sites": [["Sc", "8f", 0.0113, 0.1405, 0.4299], ["Sc", "8f", 0.1548, 0.3512, 0.9382], ["Sc", "8f", 0.1767, 0.3152, 0.2454], ["Ge", "4e", 0, 0.8563, 0.25], ["Ge", "8f", 0.1674, 0.3938, 0.544], ["O", "4e", 0, 0.2369, 0.25], ["O", "8f", 0.0128, 0.0482, 0.6149], ["O", "8f", 0.0319, 0.3065, 0.5465], ["O", "8f", 0.1366, 0.2305, 0.7805], ["O", "8f", 0.1536, 0.4557, 0.1135], ["O", "8f", 0.1663, 0.2025, 0.0749], ["O", "8f", 0.1761, 0.4536, 0.3881], ["O", "8f", 0.1971, 0.1775, 0.3962]], "relaxed_in": "r²SCAN", "starting_structure": "a calculated one from the Materials Project"}, "values": {"electron_frohlich_coupling": 2.62, "electron_polaron_binding_meV": 219, "electron_polaron_mass_m_e": 2.4, "hole_frohlich_coupling": null, "hole_polaron_binding_meV": null, "hole_polaron_mass_m_e": null, "mean_longitudinal_polar_phonon_meV": 80}, "ground_state": {"method": "r²SCAN", "program": "dft", "energy_above_hull_meV_per_atom": 0, "magnetic_order": "none"}, "notes_on_the_results": {"notes": ["ε∞ is 3.67 and ε₀ is 11.3, and 1/ε∞ − 1/ε₀, as a mean over directions, is 0.183. The longitudinal polar modes that screen most lie between 53 and 108 meV.", "Electrons, at Γ: the conductivity mass is 1.4, and α uses ⟨√m⟩² = 1.2. Summed over the polar modes, α is 2.62, and with a mean phonon of 81 meV the length √(ħ/2mω) is 6.3 Å. The polaron is bound by 219 meV, and its mass is 2.4. Another valley at the zone-boundary point k = (1, 0, 0), 0.13 eV further from the gap, is left out.", "Holes, at the zone-boundary point k = (1, 0, 0): the conductivity mass is 3.5, and α uses ⟨√m⟩² = 3.7. Summed over the polar modes, α is 4.60, and with a mean phonon of 81 meV the length √(ħ/2mω) is 3.6 Å. The polaron is bound by 398 meV, and its mass is 15. With the band's anisotropy, the coupling adds to the polaron's mass, to first order, as α = 5.89 would in a round band. By direction and band, the masses run from about 1.4 to 15 or more, so one mass stands for them only roughly. The polaron's mass is unsure, since at so strong a coupling it rises steeply with any error in α, and the carrier may trap itself. The conductivity mass and the polaron's mass are unsure, since they depend on how the band is interpolated and averaged between the calculated directions. None of these numbers for the holes counts as a value, since in r²SCAN another valley at Γ, or a flat stretch of the band, lies within 0.05 eV of their edge, and the model leaves that out.", "Each band within 0.12 eV of an edge is calculated out to 0.4 Å⁻¹ from it, and interpolated smoothly between the calculated directions. The conductivity mass is from the carriers' mean squared speed in those bands, by Boltzmann's weights. Their kT is set to two fifths of the phonons' energy, so that a parabolic band's current would be carried at that energy.", "For the coupling and the range of masses, a band is taken as a parabola in each direction, which understates α and the polaron's mass where it flattens further out. Where it doesn't reach the phonons' energy, the parabola is fitted where it comes nearest to that, and is rough. In the coupling, a split-off band counts by its Boltzmann factor at 300 K, or is left out if it's over 0.04 eV away and flat in some direction. A polaron's mass is the conductivity mass times the factor that Feynman's whole solution gives for the ellipsoid that best fits its band.", "The remaining notes are on the crystal's structure and ground state.", "Learned potentials relaxed some other structures of this formula and put them higher, and DFT didn't calculate them, so one may still be lower."]}, "run_times": {"this_property": ["r²SCAN DFPT Γ-point phonons, permittivity and Born charges with their ground state (48 atoms, 18 k-points, 32-point k-mesh for the field's response in a reduced basis): 87 min on 16 vCPUs (AMD EPYC).", "r²SCAN single point with band energies, 6 runs (48 atoms, 18 k-points): from 18 s (bands at 5 k-points) to 95 s (bands at 105 k-points) on 16 vCPUs (AMD EPYC), summing to 3.7 min.", "Together these used 24 vCPU-hours."]}}